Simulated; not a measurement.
{"material": "Zr4CuP", "space_group": "P4/mcc (124)", "method": "Plane-wave PAW DFT in our DFT code, on a perfect, fully ordered crystal, which may really be disordered, or stable only at another pressure or temperature. The main method, r²SCAN, relaxed it at 0 K within its space group, and searched its primitive cell for a lower electronic or magnetic state. Its Fermi surface is in r²SCAN, PBEsol, LAK (the meta-GGA of Lebeda, Aschebrock and Kümmel), HSE06 and r²SCAN with spin–orbit coupling, all from that structure and any moments, with no further search. Spin–orbit coupling is left out unless it's named. The interpolated bands were cut into sheets at a row of energies, for a thermal mean at 295 K, and Chambers's formula was summed over the electrons' semiclassical orbits on them, without magnetic breakdown. Except in any section on phonons, the scattering isn't calculated. Every state is assumed to have either the same mean free path λ or the same relaxation time, whose size then cancels from the weak-field Hall coefficient. In r²SCAN, PBEsol, LAK, HSE06 and r²SCAN with spin–orbit coupling the sheets are the program's coarser ones, since the run with the usual ones failed. The Hall tensors for assumed scattering in r²SCAN, PBEsol, LAK, HSE06 and r²SCAN with spin–orbit coupling, at 295 K, and any bands' parts of them, come instead from further runs, in which our own code summed the weak-field limit of Chambers's formula over the sheets' triangles, with no orbits. Those sheets were cut at the usual accuracy. In HSE06 that sum took a denser row of energies, since its terms change sharply with energy.", "definitions": "The Hall tensor R is that of E = (R B) × J, and is negative for electrons. Its mean is a third of its trace. The Hall density is 1/|eR|, from that mean, and counts the carriers only for a single round pocket. ρλ is the resistivity times an equal path, and its mean is that of the mean conductivity. The Hall mobility is the size of the mean R over the mean resistivity, so in an anisotropic metal it mixes directions. It's left out where the anisotropy is extreme, or puts it above the mobility for every choice of axes. The ballistic conductance is per area of the named plane. x lies along a, y in the plane of a and b, and z at right angles to both.", "tests": "Our tests, as shares of a Hall tensor's largest component (or of 0.5e-10 m³/C, if that is more), for assumed scattering: in the main method, finer meshes and sheets moved about 4,000 metals' tensors at 0 K by a median 0.3%, about one in 100 by over 10%, and the worst by 56%. Our own sum over the triangles stands in for the orbits where the usual sheets failed, where ρλ differs over tenfold between directions, or where the tensors at 0 and 295 K lie very far apart. In PBEsol, VASP with BoltzTraP2 repeated 131 cells of up to 8 atoms within a median 2.5% for equal paths and 5% for equal times, though a tenth were over about 20% off, and the worst 73%. The finer settings moved the mean transverse magnetoresistance at 100 T nm by a median 0.3% of itself and up to 20%, where it's over 0.001%. HSE06's k-mesh is twice as coarse as the others', and neither it nor the phonons' meshes were tested.", "lab_check": "Our Hall coefficients missed their lab check, which was fixed beforehand for equal paths. In 15 nonmagnetic compounds at room temperature, two of them silicides and none an aluminide, the main method's differed from the measured ones by a median 59%, with one sign wrong, and 5 of 14 elements' signs were wrong too. For equal times the compounds' differed by 57%, with no sign wrong. With the phonons' own scattering they differed by 39%, with no sign wrong, in the 14 that gave a value. Most of the measurements are of films or were read off figures, and three doubtful ones were left out. Other studies of three of our worst misses, which we looked for only afterwards, differ from those used by up to tenfold and lie nearer to ours, so these figures may overstate our errors up to twofold.", "doubts": ["Some of these results are doubtful; see the notes after them."], "with_the_phonons'_scattering": "Its phonons weren't calculated, so its stability is unchecked too.", "Hall_coefficient_at_295_K_for_assumed_scattering_1e-10_m3_C": {"r²SCAN": {"equal_mean_free_paths": {"field along a": 1.43, "field along c": 1.2, "mean": 1.35}, "equal_relaxation_times": {"field along a": 0.197, "field along c": 1.36, "mean": 0.584}}, "PBEsol": {"equal_mean_free_paths": {"field along a": 0.83, "field along c": 2.14, "mean": 1.27}, "equal_relaxation_times": {"field along a": -0.57, "field along c": 2.4, "mean": 0.42}}, "LAK": {"equal_mean_free_paths": {"field along a": 1.56, "field along c": 0.482, "mean": 1.2}, "equal_relaxation_times": {"field along a": 0.668, "field along c": 0.914, "mean": 0.75}}, "HSE06": {"equal_mean_free_paths": {"field along a": 2.44, "field along c": 0.11, "mean": 1.66}, "equal_relaxation_times": {"field along a": 0.961, "field along c": 1.13, "mean": 1.02}}, "r²SCAN with spin–orbit coupling": {"equal_mean_free_paths": {"field along a": 1.5, "field along c": 1.07, "mean": 1.36}, "equal_relaxation_times": {"field along a": 0.231, "field along c": 1.28, "mean": 0.579}}}, "its_mean_for_equal_paths": {"sign": "All 5 methods with a value have it positive, though they share that assumption.", "range_across_methods_1e-10_m3_C": 0.46, "as_percent_of_their_mean_size": 34.0}, "from_that_mean": {"r²SCAN": {"sign": "as of holes", "Hall_density_1e22_per_cm3": 4.61, "Hall_density_per_atom": 0.87, "Hall_mobility_for_each_nm_of_path_cm2_V_s": 0.774}, "PBEsol": {"sign": "as of holes", "Hall_density_1e22_per_cm3": 4.93, "Hall_density_per_atom": 0.93, "Hall_mobility_for_each_nm_of_path_cm2_V_s": 0.772}, "LAK": {"sign": "as of holes", "Hall_density_1e22_per_cm3": 5.19, "Hall_density_per_atom": 0.979, "Hall_mobility_for_each_nm_of_path_cm2_V_s": 0.683}, "HSE06": {"sign": "as of holes", "Hall_density_1e22_per_cm3": 3.76, "Hall_density_per_atom": 0.709, "Hall_mobility_for_each_nm_of_path_cm2_V_s": 0.907}, "r²SCAN with spin–orbit coupling": {"sign": "as of holes", "Hall_density_1e22_per_cm3": 4.59, "Hall_density_per_atom": 0.866, "Hall_mobility_for_each_nm_of_path_cm2_V_s": 0.77}}, "by_band_in_r²SCAN_for_equal_paths": {"about": "The bands near the Fermi level, upwards in energy, but for those with next to no part. Two that a screw axis sticks together on a face of the zone count as one.", "bands": [{"percent_of_the_conductivity": 0.7, "part_of_the_mean_Hall_coefficient_1e-10_m3_C": 0.279}, {"percent_of_the_conductivity": 50.1, "part_of_the_mean_Hall_coefficient_1e-10_m3_C": 7.51}, {"percent_of_the_conductivity": 47.9, "part_of_the_mean_Hall_coefficient_1e-10_m3_C": -5.83}, {"percent_of_the_conductivity": 1.3, "part_of_the_mean_Hall_coefficient_1e-10_m3_C": -0.6}]}, "magnetoresistance": {"about": "The rise of the resistivity in a field, in % and to no finer than 0.001, for equal paths. It depends only on the field times the path. A mean is over fields and currents along x, y and z. These values have no lab check.", "transverse_mean": {"r²SCAN": {"100 T nm": 5.3, "1000 T nm": 110.0}, "PBEsol": {"100 T nm": 5.0, "1000 T nm": 110.0}, "LAK": {"100 T nm": 5.2, "1000 T nm": 110.0}, "HSE06": {"100 T nm": 5.4, "1000 T nm": 110.0}, "r²SCAN with spin–orbit coupling": {"100 T nm": 5.1, "1000 T nm": 110.0}}, "longitudinal_mean": {"r²SCAN": {"100 T nm": 2.2, "1000 T nm": 28.0}, "PBEsol": {"100 T nm": 2.3, "1000 T nm": 28.0}, "LAK": {"100 T nm": 2.2, "1000 T nm": 28.0}, "HSE06": {"100 T nm": 2.3, "1000 T nm": 29.0}, "r²SCAN with spin–orbit coupling": {"100 T nm": 2.1, "1000 T nm": 27.0}}, "in_r²SCAN_at_100_T_nm": {"field along x": {"current along x": 2.6, "current along y": 6.2, "current along z": 3.7}, "field along y": {"current along x": 6.2, "current along y": 2.6, "current along z": 3.7}, "field along z": {"current along x": 5.9, "current along y": 5.9, "current along z": 1.4}}}, "Fermi_surface": {"r²SCAN": {"rho_lambda_1e-16_ohm_m2": {"along a": 21.3, "along c": 12.8, "mean": 17.5}, "mean_speed_1e5_m_s": 3.32, "ballistic_conductance_1e15_S_m2": {"(001)": 0.506, "(100)": 0.359, "(110)": 0.37, "(101)": 0.471, "(111)": 0.455}}, "PBEsol": {"rho_lambda_1e-16_ohm_m2": {"along a": 19.7, "along c": 12.3, "mean": 16.4}, "mean_speed_1e5_m_s": 2.89, "ballistic_conductance_1e15_S_m2": {"(001)": 0.535, "(100)": 0.388, "(110)": 0.397, "(101)": 0.499, "(111)": 0.482}}, "LAK": {"rho_lambda_1e-16_ohm_m2": {"along a": 21.8, "along c": 12.7, "mean": 17.6}, "mean_speed_1e5_m_s": 3.45, "ballistic_conductance_1e15_S_m2": {"(001)": 0.506, "(100)": 0.354, "(110)": 0.364, "(101)": 0.471, "(111)": 0.454}}, "HSE06": {"rho_lambda_1e-16_ohm_m2": {"along a": 22.6, "along c": 13.3, "mean": 18.3}, "mean_speed_1e5_m_s": 4.05, "ballistic_conductance_1e15_S_m2": {"(001)": 0.483, "(100)": 0.34, "(110)": 0.35, "(101)": 0.452, "(111)": 0.436}}, "r²SCAN with spin–orbit coupling": {"rho_lambda_1e-16_ohm_m2": {"along a": 21.6, "along c": 13.0, "mean": 17.7}, "mean_speed_1e5_m_s": 3.29, "ballistic_conductance_1e15_S_m2": {"(001)": 0.501, "(100)": 0.355, "(110)": 0.366, "(101)": 0.466, "(111)": 0.45}}}, "at_0_K": {"Hall_coefficient_1e-10_m3_C": {"r²SCAN": {"equal_mean_free_paths": {"field along a": 2.4, "field along c": -0.914, "mean": 1.29}, "equal_relaxation_times": {"field along a": 0.21, "field along c": -0.903, "mean": -0.161}}}, "largest_change_of_a_component_with_finer_meshes_and_sheets_in_r²SCAN": {"equal_mean_free_paths": {"1e-10_m3_C": 0.011, "percent_of_the_largest_component": 0.4}, "equal_relaxation_times": {"1e-10_m3_C": 0.021, "percent_of_the_largest_component": 2.4}}}, "copper_calculated_likewise": {"Hall_coefficient_at_295_K_1e-10_m3_C": {"with_the_phonons'_scattering": {"r²SCAN": -0.399, "PBEsol": -0.389, "RPBE": -0.477}, "equal_mean_free_paths": {"r²SCAN": -0.357, "PBEsol": -0.358, "LAK": -0.35, "HSE06": -0.375}, "equal_relaxation_times": {"r²SCAN": -0.452, "PBEsol": -0.453, "LAK": -0.444, "HSE06": -0.472}}, "transverse_magnetoresistance_at_100_T_nm_percent": {"r²SCAN": 0.027, "PBEsol": 0.027, "LAK": 0.027, "HSE06": 0.028}}, "structure_in_r²SCAN": {"conventional_cell": {"lengths_A": [6.4991, 6.4991, 5.3573], "angles_deg": [90.0, 90.0, 90.0]}, "primitive_vectors_A": [[6.4991, 0.0, 0.0], [0.0, 6.4991, 0.0], [0.0, 0.0, 5.3573]], "fractional_sites": [["Zr", 0.16, 0.3466, 0.0], ["Zr", 0.84, 0.6534, 0.0], ["Zr", 0.6534, 0.16, 0.0], ["Zr", 0.3466, 0.84, 0.0], ["Zr", 0.84, 0.3466, 0.5], ["Zr", 0.16, 0.6534, 0.5], ["Zr", 0.3466, 0.16, 0.5], ["Zr", 0.6534, 0.84, 0.5], ["Cu", 0.0, 0.0, 0.25], ["Cu", 0.0, 0.0, 0.75], ["P", 0.5, 0.5, 0.25], ["P", 0.5, 0.5, 0.75]]}, "notes_on_the_results": {"doubts": ["In HSE06 the program warned of a possible lower state, with a gap or unpaired spins, though true metals can get that warning too. None was searched for.", "In r²SCAN its bands' parts of the mean Hall coefficient for equal paths nearly cancel, so unequal scattering could change even its sign.", "In r²SCAN, PBEsol, LAK and r²SCAN with spin–orbit coupling the Hall tensor's terms change sharply with energy, which our row of energies may not resolve, so at 295 K it may be 10% off or more."]}, "run_times": ["r²SCAN relaxation of the crystal, with a search for lower electronic states, in our DFT code (12 atoms): 127 s on 32 vCPUs (AMD EPYC 9755).", "r²SCAN Fermi sheets at 295 K, with their orbits in a magnetic field, in our DFT code, in which at least one calculation stopped for want of memory: 53 s on 16 vCPUs (AMD EPYC).", "r²SCAN Fermi sheets at 295 K, with their orbits in a magnetic field, in our DFT code (12 atoms): 366 s on 16 vCPUs (Intel Xeon).", "r²SCAN Fermi sheets at 0 K, with their orbits in a magnetic field, in our DFT code, 2 runs (12 atoms): 29 to 70 s each on 16 vCPUs (Intel Xeon).", "PBEsol Fermi sheets at 295 K, with their orbits in a magnetic field, in our DFT code, in which at least one calculation stopped for want of memory: 71 s on 16 vCPUs (Intel Xeon).", "PBEsol Fermi sheets at 295 K, with their orbits in a magnetic field, in our DFT code (12 atoms): 352 s on 16 vCPUs (Intel Xeon).", "LAK Fermi sheets at 295 K, with their orbits in a magnetic field, in our DFT code, in which at least one calculation stopped for want of memory: 114 s on 16 vCPUs (Intel Xeon).", "LAK Fermi sheets at 295 K, with their orbits in a magnetic field, in our DFT code (12 atoms): 297 s on 16 vCPUs (Intel Xeon).", "HSE06 Fermi sheets at 295 K, with their orbits in a magnetic field, in our DFT code, in which at least one calculation stopped for want of memory: 131 s on 16 vCPUs (AMD EPYC 9755).", "HSE06 Fermi sheets at 295 K, with their orbits in a magnetic field, in our DFT code (12 atoms): 243 s on 16 vCPUs (Intel Xeon).", "r²SCAN with spin–orbit coupling Fermi sheets at 295 K, with their orbits in a magnetic field, in our DFT code, in which at least one calculation stopped for want of memory: 284 s on 16 vCPUs (Intel Xeon).", "r²SCAN with spin–orbit coupling Fermi sheets at 295 K, with their orbits in a magnetic field, in our DFT code (12 atoms): 193 s on 16 vCPUs (Intel Xeon).", "r²SCAN Fermi sheets at 295 K, for the sum over their triangles, in our DFT code, in which at least one calculation stopped for want of memory: 113 s on 16 vCPUs (Intel Xeon).", "r²SCAN Fermi sheets at 295 K, for the sum over their triangles, in our DFT code (12 atoms): 390 s on 32 vCPUs (AMD EPYC).", "PBEsol Fermi sheets at 295 K, for the sum over their triangles, in our DFT code, in which at least one calculation stopped for want of memory: 92 s on 16 vCPUs (Intel Xeon).", "PBEsol Fermi sheets at 295 K, for the sum over their triangles, in our DFT code (12 atoms): 283 s on 32 vCPUs (Intel Xeon).", "LAK Fermi sheets at 295 K, for the sum over their triangles, in our DFT code, in which at least one calculation stopped for want of memory: 114 s on 16 vCPUs (Intel Xeon).", "LAK Fermi sheets at 295 K, for the sum over their triangles, in our DFT code (12 atoms): 232 s on 32 vCPUs (AMD EPYC).", "HSE06 Fermi sheets at 295 K, for the sum over their triangles, in our DFT code, 2 runs (12 atoms): 644 to 1,675 s each on 16 vCPUs (AMD EPYC, Intel Xeon).", "r²SCAN with spin–orbit coupling Fermi sheets at 295 K, for the sum over their triangles, in our DFT code, in which at least one calculation stopped for want of memory: 228 s on 16 vCPUs (Intel Xeon).", "r²SCAN with spin–orbit coupling Fermi sheets at 295 K, for the sum over their triangles, in our DFT code (12 atoms): 1,391 s on 32 vCPUs (Intel Xeon)."]}